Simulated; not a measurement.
{"formula": "Mg8RhIn2", "space_group": "Immm", "property": "orbital make-up of the electronic states", "method": {"name": "r²SCAN, with Löwdin's projections of the states", "program": "our DFT code", "known_error": "In our tests on 61 crystals, our DFT code and VASP agreed within 0.05 eV on a centre and 1 point on a share nine times in ten, but another choice of orbitals often changes a share by 10 to 60% of itself, and typically moves a centre by 0.1 eV, or by 0.3 for an early metal's d and 0.7 for a metal's p."}, "notes": ["Our DFT code projects the states on free atoms' orbitals, made orthogonal by Löwdin's method, and our own script averages over energy, so counts and shares are approximate.", "A shell's centre is the mean energy of the middle 80% of its filled states, over all its element's atoms, and its marks are the means around their 10% and 90% points. Its count includes its share of the bonds, so a formally empty shell has one too.", "Energies are from the Fermi level, and states are counted down to −12 eV, or −17 for In 5s and In 5p. A shell may have gaps between its marks, so its centre is a mean and needn't be a level. Weight in a distant band can pull a mark far out, and the centre too.", "Densities of states are of both spins, and are converged to about 5%, except beside narrow peaks and in dips. Those at the Fermi level are averaged over about 0.1 eV, so beside a steep edge they take in its tail.", "These states are calculated without spin–orbit coupling, which would split In 5p."], "caution": "Some of these results are doubtful; see the notes after them.", "values": {"filled_shells": {"Rh 4d": {"electrons_per_atom": 9.0, "centre_eV": -2.15, "lower_mark_eV": -3.0, "upper_mark_eV": -1.2}, "In 5s": {"electrons_per_atom": 1.7, "centre_eV": -5.79, "lower_mark_eV": -7.8, "upper_mark_eV": -2.2}, "In 5p": {"electrons_per_atom": 3.8, "centre_eV": -2.39, "lower_mark_eV": -4.9, "upper_mark_eV": -0.5}}, "states_at_the_fermi_level_per_eV_per_atom": 0.29, "mean_states_per_eV_per_atom_in_ranges_from_the_fermi_level": {"−1.5 to 0 eV": 0.41, "−0.3 to 0 eV": 0.31, "0 to 0.3 eV": 0.3, "0 to 1.5 eV": 0.31}, "shares_at_the_fermi_level_percent": {"In 5p": 40, "Rh 4d": 6, "In 5s": 3, "the rest": 51}, "states_at_the_fermi_level_per_eV_per_atom_of_its_element": {"Rh 4d": 0.19, "In 5s": 0.043, "In 5p": 0.63}}, "structure": {"cell": {"a": 4.769, "b": 6.812, "c": 14.285}, "sites": [["Mg", "4g", 0, 0.2312, 0], ["Mg", "4i", 0, 0, 0.1775], ["Mg", "8l", 0, 0.2402, 0.3668], ["Rh", "2b", 0, 0.5, 0.5], ["In", "4j", 0.5, 0, 0.319]], "relaxed_in": "r²SCAN", "starting_structure": "a calculated one from the Alexandria database"}, "ground_state": {"method": "r²SCAN", "program": "our DFT code", "energy_above_hull_meV_per_atom": 19, "magnetic_order": "none"}, "notes_on_the_results": {"notes": ["Within 1.5 eV of the Fermi level the density of states, per eV and atom and averaged over about 0.1 eV, is highest (0.63) at the lower end of that range. Within 1.5 eV of the Fermi level it is lowest (0.29) at +0.35 eV.", "The rest of the states lies in shells that aren't named, such as most elements' outer s, or in no orbital, as between the atoms. At the Fermi level it is so large that the named shells are a poor description. Most metals' empty p shells aren't projected on, so their neighbours' counts and shares take in part of that weight.", "The remaining notes are on the crystal's structure and ground state.", "The crystal's relaxation began in space group C2/m with 11 atoms in the primitive cell, and ended within 0.03 Å of the higher symmetry of space group Immm."]}, "run_times": {"this_property": ["Our DFT code, r²SCAN single point with density of states (11 atoms, 8×8×8 k-mesh, 15×15×15 k-mesh for the density of states): 47 s on 16 vCPUs (Intel Xeon)."]}}